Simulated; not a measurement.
{"formula": "LaAuO", "space_group": "P4/nmm", "property": "point defect", "of": {"defect": "O vacancy"}, "method": {"name": "DD-RSH-CAM supercell at one k-point, with the atoms held where r²SCAN left them after a search in PBEsol, and corrected for its size", "program": "VASP 6.6.1, with our DFT code for the band gap and the permittivities, and pydefect 0.10.1 for the correction", "known_error": "Seven anion vacancies' levels were 0.2 eV from measured ones on average."}, "notes": ["Charges from +2 to −2 were calculated, in a supercell of 48 atoms whose images lie 11.1 Å apart. There, at one mean-value k-point, away from Γ, VASP relaxed eight defect structures with PBEsol, and then, with r²SCAN, the best at each charge that the defect held. A relaxation stops, often at its first step in the second functional, once it is predicted to gain under 4 meV more in the first or 8 meV in the second, and that gain is counted. One that runs out of steps may have up to 50 meV left. The size correction (after Kumagai and Oba) uses a static permittivity of 19 to 27 by axis.", "A shallow level's depth isn't the hybrid's own, since the model takes its mass and permittivity from the study in r²SCAN."], "caution": "Some of these results are doubtful; see the notes after them.", "structure": {"origin_choice": 2, "cell": {"a": 4.05, "c": 7.562}, "sites": [["La", "2c", 0.25, 0.25, 0.1633], ["Au", "2c", 0.25, 0.25, 0.587], ["O", "2a", 0.75, 0.25, 0]], "relaxed_in": "r²SCAN", "starting_structure": "a calculated one, made by putting other elements into a structure from the Materials Project or the Crystallography Open Database and relaxing it with the learned potential PET-OMat"}, "values": {"host_band_gap_eV": 0.36, "stable_charges": [2, 1, 0], "transition_levels": [{"charges": "+2/+1", "above_valence_band_eV": 0.33, "below_conduction_band_eV": 0.04, "kind": "shallow donor"}, {"charges": "+1/0", "above_valence_band_eV": 0.36, "below_conduction_band_eV": 0.0, "kind": "shallow donor"}]}, "ground_state": {"method": "r²SCAN", "program": "our DFT code", "energy_above_hull_meV_per_atom": 0, "magnetic_order": "none"}, "notes_on_the_results": {"notes": ["The perfect crystal gains by a distortion that a defect or a carrier set off in another calculation, so it is probably unstable at 0 K, and these numbers are for the undistorted form.", "VASP then ran DD-RSH-CAM on two of the defect's structures and on the perfect cell, with the atoms held. Those are the states that were stable in r²SCAN or might become so, and the hybrid hasn't tested any other charge. The valence-band top is the perfect cell's highest level, moved by r²SCAN's step from its k-point to the true top, and the gap of 0.4 eV is DD-RSH-CAM's by our DFT code. These values leave out spin–orbit coupling, which narrows the ground state's gap by 0.04 eV. DD-RSH-CAM's share of exact exchange falls from 100% at short range to 8% at long range, which is the inverse of the crystal's electronic permittivity, and is half way between at 0.4 Å. Where a band edge is made of d levels whose shell isn't full, DD-RSH-CAM's gap can be far too wide: by 1 to 3 eV in the monoxides from MnO to NiO (Liu et al., 2020, J. Phys.: Condens. Matter 32, 015502). In our tests it is 0.7 eV too wide in TiO₂, whose shell is empty, and in LiCoO₂, whose cobalt has no moment, it is 6.5 eV where HSE06 gives 4.2.", "As the Fermi level rises through the gap, the defect's charge goes from +2 to +1, then 0. (+2/+1) is shallow: no deeper state of its electron was found, and a hydrogen-like model with a calculated band mass of 0.38 free-electron masses binds it by roughly 0.036 eV. (+1/0) is shallow: no deeper state of its electron was found, and a hydrogen-like model with a calculated band mass of 0.38 free-electron masses binds it by under 0.01 eV. No negative state was found to be stable in the gap.", "Counting from the valence-band top, the study from r²SCAN's energies, in HSE06's gap of 0.4 eV, has (+2/+1) shallow, about 0.036 eV from the conduction-band bottom by a hydrogen-like model; (+1/0) shallow, under 0.01 eV from the conduction-band bottom by a hydrogen-like model.", "At a charge of +2, its 4 nearest La (at first 2.37 Å away) move about 0.25 Å outwards, and its 4 nearest O (at first 2.86 Å away) move about 0.2 Å inwards.", "Much of the conduction-band bottom lies on La, whose 4f levels r²SCAN misplaces, so the defect's levels are less sure than usual. No search was made for a distortion that traps its electron on the host's atoms, and one so light is taken to stay free.", "The remaining notes are on the crystal's structure and ground state.", "In r²SCAN, a gap as narrow as this crystal's is often half the real one, or less."]}, "run_times": {"this_property": ["Our DFT code, r²SCAN DFPT permittivity and Born charges with their ground state (6 atoms, 192 k-points, 1,183-point k-mesh for the density and further k-points of its own for the field's response): 73 s on 4 vCPUs (AMD EPYC).", "Our DFT code, RPA@r²SCAN dielectric matrix at one q-point with its ground state (6 atoms, 4 k-points, 1,113 empty bands, 150 eV screening cutoff): 13 s on 16 vCPUs (AMD EPYC).", "Our DFT code, DD-RSH-CAM single point (6 atoms, 128 k-points): 46 s on 16 vCPUs (AMD EPYC).", "Our DFT code, DD-RSH-CAM's screened stand-in single point with band energies (6 atoms, 128 k-points, bands at 3 k-points): 54 s on 16 vCPUs (AMD EPYC).", "Our DFT code, r²SCAN single point (6 atoms, 64 k-points): 5 s on 4 vCPUs (Intel Xeon 6975P-C).", "Our DFT code, HSE06 single point with band energies (6 atoms, 128 k-points, bands at 3 k-points): 47 s on 16 vCPUs (AMD EPYC).", "Our DFT code, r²SCAN single point with band energies (6 atoms, 144 k-points, bands at 4 k-points): 7 s on 4 vCPUs (AMD EPYC).", "Our DFT code, r²SCAN DFPT Γ-point phonons, permittivity and Born charges with their ground state (6 atoms, 192 k-points, 1,183-point k-mesh for the density and further k-points of its own for the field's response): 78 s on 4 vCPUs (Intel Xeon 6975P-C).", "pydefect, finite-size charge corrections, 9 runs: 2 to 3 s each on 4 vCPUs (AMD EPYC), summing to 22 s.", "Its runs, timed or not, include those on the perfect crystal, and the semilocal search for the defect's structures."]}}